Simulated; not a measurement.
{"formula": "Rb6KO4", "space_group": "P6_3mc", "property": "magnetic ground state among collinear orders", "method": {"name": "r²SCAN+rVV10", "program": "dft", "known_error": "On oxides and halides that come out as metals without a U in our tests, it told rightly whether a magnet has a net moment or is an antiferromagnet in 25 of 44, and gave moments to 32 of 38 that have no magnetic order. Its competing phases and elements may have used any of our builds. Put on one zero, their energies agreed within 0.13 meV per atom in nine of ten, but about one magnetic run in fifty ended in another state."}, "notes": ["The moments are spins alone, and a site's is that within a sphere whose radius is about 0.4 of its atom's shortest bond.", "A label such as O1 counts that element's sites, in the structure's order.", "r²SCAN+rVV10 can give a metal moments that are too large, or that the real one lacks, and can choose the wrong order."], "caution": "Some of these results are doubtful; see the notes after them.", "values": {"magnetic_order": "ferromagnetic", "kind_of_order_is_decided_in_this_method": false, "net_moment_μB_per_formula_unit": 1.0, "magnetisation_T": 0.045, "site_moments_μB": {"O1": 0.15, "O2": [0.3, 0.25]}, "spin_polarisation_at_fermi_level_percent": -100, "whole_band_gap_of_the_insulating_spin_eV": 2.53, "list_of_orders": [{"order": "parallel spins", "energy_meV_per_magnetic_atom": 0}, {"order": "spins opposed in 1/3 of the O1–O2 pairs at 4.16 Å, 2/3 of the O2–O2 pairs at 4.21 Å and 1/3 of the O1–O2 pairs at 4.25 Å", "energy_meV_per_magnetic_atom": 0.7}, {"order": "spins opposed in 1/6 of the O1–O2 pairs at 4.16 Å, 1/3 of the O2–O2 pairs at 4.21 Å and 1/6 of the O1–O2 pairs at 4.25 Å", "energy_meV_per_magnetic_atom": 2.5}]}, "structure": {"cell": {"a": 9.338, "c": 6.84}, "sites": [["Rb", "6c", 0.1405, 0.8595, 0], ["Rb", "6c", 0.4642, 0.5358, 0.3331], ["K", "2b", "1/3", "2/3", 0.7217], ["O", "2b", "1/3", "2/3", 0.0878], ["O", "6c", 0.1822, 0.8178, 0.5918]], "relaxed_in": "r²SCAN+rVV10", "starting_structure": "a calculated one from the Alexandria database"}, "ground_state": {"method": "r²SCAN+rVV10", "program": "dft", "energy_above_hull_meV_per_atom": 39}, "notes_on_the_results": {"notes": ["By their coarse meshes of k-points, the list's energies can be several meV off.", "The polarisation is averaged over about 0.1 eV, and is negative since it favours the minority spin.", "The magnetic order is undecided, since no other order was obtained on this structure. The values are for the one that reached it.", "This is the lowest state found from 29 collinear starts. The list's distances and energies, per O, are from rougher runs with fewer k-points, on the structure to which parallel spins first relaxed. The list leaves out further states, from +2.7 up.", "Parallel spins gain 6.5 meV per O by a distortion that changes the crystal's symmetry, to which an opposed start led. No other order was obtained there, so none is compared with it.", "A distortion to a lower symmetry strains the crystal by up to 0.8% and shifts atoms by up to 0.09 Å, which is averaged out in the structure that is given.", "The ground state's Fermi level lies about 0.2 eV below a gap of about 2.0 eV, with 2 holes between them for every 22 atoms. It is a half-metal, with its gap in the majority spin. The crystal's carriers and moments are those of holes in its anions' p bands. A functional without exact exchange spreads such holes too far, and so can a hybrid on the same symmetric structure. A real crystal would probably trap them, on single anions or in bonds between two, and not be a magnetic metal."]}}